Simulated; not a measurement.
{"formula": "Zn4P6N12S", "space_group": "I-43m", "property": "point defect", "of": {"defect": "F on S's site"}, "method": {"name": "HSE06 supercell at one k-point, with the atoms held where r²SCAN left them after a search in PBEsol, and corrected for its size", "program": "VASP 6.6.1, with our DFT code for the band gap and the permittivities, and pydefect 0.10.1 for the correction"}, "notes": ["Only the nearest neighbours are listed, so longer bonds may be left out.", "The remaining notes are on the crystal's structure and ground state.", "The gap in r²SCAN is typically 20 to 30% too narrow, by our tests."], "caution": "Some of these results are doubtful; see the notes after them.", "structure": {"cell": {"a": 8.176}, "sites": [["Zn", "8c", 0.1658, 0.1658, 0.1658], ["P", "12d", 0.25, 0.5, 0], ["N", "24g", 0.1401, 0.1401, 0.41], ["S", "2a", 0, 0, 0]], "relaxed_in": "r²SCAN", "starting_structure": "a calculated one from the Materials Project"}, "values": {"host_band_gap_eV": 5.83, "stable_charges": [1, -1, -3], "further_charges_may_be_stable": true, "transition_levels": [{"charges": "+1/-1", "above_valence_band_eV": 3.64, "below_conduction_band_eV": 2.19}, {"charges": "-1/-3", "above_valence_band_eV": 5.23, "below_conduction_band_eV": 0.6}]}, "ground_state": {"method": "r²SCAN", "program": "our DFT code", "energy_above_hull_meV_per_atom": 0, "magnetic_order": "none"}, "notes_on_the_results": {"notes": ["Charges from +1 to −3 were calculated, in a supercell of 92 atoms whose images lie 11.6 Å apart. There, at one mean-value k-point, away from Γ, VASP relaxed 18 defect structures with PBEsol, and then, with r²SCAN, the best at each charge that the defect held. A relaxation stops, often at its first step in the second functional, once it is predicted to gain under 4 meV more in the first or 8 meV in the second, and that gain is counted. One that runs out of steps may have up to 50 meV left. The size correction (after Kumagai and Oba) uses a static permittivity of 8.1.", "VASP then ran HSE06 on five of the defect's structures and on the perfect cell, with the atoms held. Those are the states that were stable in r²SCAN or might become so, and the hybrid hasn't tested any other charge. The valence-band top is the perfect cell's highest level, moved by r²SCAN's step from its k-point to the true top, and the gap of 5.8 eV is HSE06's by our DFT code.", "As the Fermi level rises through the gap, the defect's charge goes from +1 to −1, then −3. (+1/−1) lies 3.64 eV above the valence-band top and 2.19 eV below the conduction-band bottom. It takes more than one electron at once (negative U), and there the charge 0 lies 0.18 eV higher. (−1/−3) lies 5.23 eV above the valence-band top and 0.60 eV below the conduction-band bottom. It takes more than one electron at once, but there the charge −2 lies 0.09 eV higher, so near that a negative U isn't shown.", "Counting from the valence-band top, the study from r²SCAN's energies, in the same gap, has (+1/−1) at 3.51 eV; (−1/−3) at 5.12 eV.", "At a charge of +1, it has 2 Zn at 2.04 Å, where S had 4 Zn at 2.35 Å (of which 2 Zn are now 3.30 Å away), and lies 0.6 Å off the site. At a charge of −1, it has 3 Zn at 2.03 to 2.39 Å, where S had 4 Zn at 2.35 Å (of which 1 Zn is now 3.14 Å away), and lies 1.3 Å off the site. At a charge of −3, it has 3 Zn at 2.03 to 2.39 Å, where S had 4 Zn at 2.35 Å (of which 1 Zn is now 3.26 Å away), and lies 1.7 Å off the site, and 2 Zn atoms have moved 0.9 to 1.2 Å off their sites.", "HSE06 often makes so wide a gap too narrow, by a few tenths of an eV or, in the widest, by over 2 eV, so levels may lie further from one edge or both than is given, and one just inside the true gap may be missed."], "on_the_method": {"known_error": "Twenty donors' levels were 0.13 eV from measured ones on average, but the eight deeper than 0.1 eV were 0.3 off and the worst 1.2."}}, "run_times": {"this_property": ["Our DFT code, r²SCAN single point (23 atoms, 32 k-points): 10 s on 4 vCPUs (AMD EPYC).", "Our DFT code, HSE06 single point with band energies (23 atoms, 3×3×3 k-mesh, bands at 4 k-points): 62 s on 16 vCPUs (AMD EPYC).", "Our DFT code, r²SCAN single point with band energies (23 atoms, 4×4×4 k-mesh, bands at 4 k-points): 13 s on 4 vCPUs (AMD EPYC).", "Our DFT code, r²SCAN DFPT Γ-point phonons, permittivity and Born charges with their ground state (23 atoms, 32 k-points, further k-points of its own for the field's response): 43 s on 16 vCPUs (AMD EPYC).", "pydefect, finite-size charge corrections, 23 runs: 2 to 3 s each on 4 vCPUs, summing to 49 s.", "Its runs, timed or not, include those on the perfect crystal, and the semilocal search for the defect's structures."]}}